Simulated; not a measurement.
{"material": "amorphous SiO₂/largely crystalline HfO₂ with an oxide layer of 75% Te and 25% La", "family": "dipole layers between amorphous silica and largely crystalline hafnia", "design": {"dopant": "Te", "codopant": "La", "share": 25}, "added_cations_1e14_per_cm2": {"La": 1.81, "Te": 5.44}, "method": "Learned potentials made this structure. NEP89 quenched the two films, and PET-MAD relaxed them, and then, with every mass set to 25 u, melted the middle of the stack at 5000 K, held it at 3200 K for 4.5 ps, cooled it to 1400 K in 9 ps and then to 100 K, and relaxed it. r²SCAN at 500 eV (PAW, Γ point, dipole correction) then relaxed it for up to 12 steps, towards 0.12 eV/Å. Atoms tagged 0 stayed where the potentials put them, and those tagged 2 moved as one body. The undoped stacks' and crystalline oxides' values were calculated beforehand in the DFT code, with the same PAW files. A threshold shift is the vacuum step of a blank, which is the same stack with a layer of HfO₂, less this stack's.", "check_against_measurements": "This method missed its check: for six elements, differences between mean shifts were 0.32 V off, where 0.25 was allowed and predicting no change gives 0.44. That supports a large change's direction, and not its size. The other quantities are unchecked. No measured shift was compared for Te.", "limits": "There is no silicon channel, gate metal or fixed charge, and the layer was put at the interface by hand. The potentials have no explicit long-range electrostatics. PET-MAD's energies favour large dipoles more than r²SCAN's do, so it probably exaggerates differences between layers. The slab's free faces can set its gap. The melt's height is fixed by an assumed volume for each oxide, which the added thickness mostly repeats.", "note": "This is one small glass. Its step scatters from glass to glass by 0.6 to 1.2 V, depending on the layer, so only the mean of many is a prediction. A state's shares are as the DFT code divides it among the atoms, and another division would give other shares.", "zero_of_the_shifts": "The blank only adds HfO₂ to HfO₂, which should shift nothing, yet its vacuum step lies 0.26 ± 0.05 V from that of the stack with no layer, for an unknown cause. So the zero of these shifts is unsure by about that much, and those from the blank were mostly more negative than the measured ones.", "threshold_shift_of_all_cells_V": {"mean": -0.716, "standard_error": 0.081, "cells": 128, "mean_from_the_stack_with_no_layer": -0.451}, "r2SCAN": {"vacuum_step_hafnia_less_silica_eV": -0.524, "slab_gap_eV": 2.795, "highest_filled_state_shares": {"O": 0.95, "Si": 0.0, "Hf": 0.05, "Te": 0.0, "La": 0.0}, "lowest_empty_state_shares": {"O": 0.49, "Si": 0.06, "Hf": 0.04, "Te": 0.41, "La": 0.0}, "threshold_shift_V": -0.023, "largest_force_left_eV_per_angstrom": 0.191, "dopants": {"La": {"effective_coordination_number": 5.75, "oxygen_bond_angstrom": 2.485, "share_of_its_oxygens_on_Si": 0.0, "share_of_its_oxygens_on_Hf": 0.7}, "Te": {"effective_coordination_number": 3.18, "oxygen_bond_angstrom": 1.916, "share_of_its_oxygens_on_Si": 0.3, "share_of_its_oxygens_on_Hf": 0.55}}, "Si_O_Si_bridges": 45, "oxygens_on_one_Si": 6, "O_O_bonds": 0}, "structure_from_the_learned_potentials": {"cell_angstrom": [10.5, 10.5, 30.0], "elements": "O O Si Si O O O O O Si O O O Si Si Si O O Si O Si O O Si O Si O Si O O O O O O O Si Si O Si O Si Si Si O O O Si Si O Si O O O O Si O O Si O O O O O O Si O O O O O Si O Hf O O O O Hf Hf Hf O O O O O Hf O Hf O Hf O O O O Hf Hf O O Hf O O O Hf Hf Hf O O O O Hf O O Hf O O Hf Hf O O O O O O O O Hf O Hf O O O O Hf O O O Hf Hf O Hf O O Hf O O Te O O O Te Te O La O O O Te Te O Te O O O O O O La", "tags": "01011100010100111110101100111011011000000010000101000001101110110101001122121222111121212111222212121112122211222112112212211112111212212221121211111111111111111111111", "positions_angstrom": [[4.548, 9.423, 6.308], [9.898, 3.658, 9.247], [1.286, 8.733, 8.917], [0.469, 2.563, 9.77], [4.88, 5.226, 11.346], [3.232, 0.693, 10.506], [8.358, 1.677, 8.479], [8.595, 7.397, 7.772], [8.01, 4.345, 7.584], [4.139, 6.268, 10.316], [7.079, 8.586, 5.819], [10.073, 1.596, 10.717], [4.397, 6.359, 8.695], [4.321, 5.8, 7.199], [5.892, 7.768, 11.993], [2.229, 10.316, 11.426], [8.903, 8.518, 10.175], [8.699, 4.895, 12.218], [9.787, 5.981, 12.822], [0.946, 1.65, 8.461], [9.372, 7.318, 9.177], [2.76, 8.645, 8.23], [5.858, 1.128, 9.676], [5.626, 3.809, 11.375], [8.089, 6.135, 5.592], [7.242, 4.876, 6.239], [6.989, 8.973, 11.973], [4.306, 1.646, 9.776], [3.112, 9.374, 12.372], [6.336, 0.711, 5.337], [4.72, 7.701, 10.862], [2.627, 5.838, 10.638], [6.229, 2.314, 7.376], [5.178, 7.805, 13.48], [2.42, 4.185, 12.99], [0.662, 1.818, 6.85], [0.393, 9.435, 6.243], [3.767, 2.085, 8.31], [6.037, 2.273, 5.778], [2.039, 2.406, 6.274], [8.977, 3.139, 8.047], [6.831, 1.205, 8.376], [10.053, 0.946, 12.174], [0.237, 0.528, 5.944], [6.647, 10.227, 7.756], [4.456, 2.57, 5.638], [3.451, 2.866, 6.893], [8.591, 8.716, 11.75], [1.895, 8.942, 5.801], [1.855, 4.737, 11.606], [9.952, 2.892, 6.765], [6.951, 3.549, 5.267], [3.434, 4.455, 7.175], [9.718, 8.455, 5.649], [8.378, 7.651, 6.184], [6.23, 3.198, 12.789], [1.533, 3.432, 10.612], [3.227, 8.516, 6.656], [9.301, 10.046, 12.275], [0.58, 5.715, 11.947], [1.17, 0.648, 12.413], [3.613, 6.975, 6.328], [6.955, 4.11, 10.451], [6.92, 6.552, 11.618], [6.135, 9.835, 6.258], [8.804, 5.966, 9.844], [0.512, 7.299, 9.094], [9.242, 7.499, 12.643], [0.296, 9.447, 7.856], [5.799, 5.492, 6.633], [7.817, 5.392, 10.943], [1.356, 9.449, 10.363], [1.592, 0.161, 23.204], [5.427, 8.916, 22.724], [9.32, 7.538, 20.566], [0.224, 0.165, 24.676], [3.234, 5.73, 17.78], [9.43, 1.911, 24.304], [1.592, 7.161, 23.202], [9.43, 8.91, 24.306], [8.452, 3.389, 17.569], [6.901, 3.524, 21.1], [2.082, 0.754, 18.119], [5.185, 4.636, 16.222], [5.472, 7.164, 24.682], [5.968, 5.256, 20.535], [8.284, 0.161, 24.732], [2.779, 4.924, 19.745], [2.704, 1.911, 22.92], [10.336, 5.88, 20.681], [1.589, 3.742, 20.94], [7.824, 8.2, 18.356], [0.225, 7.164, 24.677], [8.284, 3.662, 24.731], [4.177, 8.91, 24.307], [6.841, 7.162, 23.208], [4.431, 3.875, 20.416], [0.177, 5.417, 22.719], [6.438, 3.31, 17.221], [7.952, 1.912, 22.92], [2.782, 8.592, 19.126], [0.461, 9.079, 18.284], [3.381, 3.789, 16.739], [1.592, 3.662, 23.203], [7.564, 8.872, 20.27], [8.284, 7.16, 24.733], [5.473, 0.163, 24.681], [7.953, 5.412, 22.919], [3.918, 10.124, 14.868], [1.996, 1.792, 19.89], [7.955, 8.911, 22.92], [5.473, 3.663, 24.683], [4.176, 5.411, 24.309], [1.52, 4.292, 15.837], [6.301, 4.993, 18.587], [4.177, 1.91, 24.309], [0.158, 0.588, 17.55], [6.739, 7.116, 21.066], [0.178, 8.916, 22.72], [5.426, 5.416, 22.725], [1.425, 7.246, 21.142], [0.224, 3.663, 24.675], [3.032, 3.662, 24.731], [3.104, 2.388, 15.21], [3.885, 1.091, 20.007], [8.634, 2.794, 19.392], [7.938, 6.354, 16.185], [6.842, 0.16, 23.209], [6.615, 0.152, 21.052], [6.188, 9.14, 16.457], [4.708, 2.287, 17.285], [3.032, 0.161, 24.731], [1.816, 7.422, 17.695], [0.177, 1.916, 22.718], [2.706, 8.912, 22.916], [1.46, 0.136, 21.014], [9.428, 5.411, 24.305], [6.841, 3.662, 23.208], [5.426, 1.917, 22.725], [5.558, 1.886, 20.608], [6.731, 2.077, 18.953], [3.031, 7.161, 24.73], [0.325, 9.05, 20.421], [2.704, 5.412, 22.918], [4.22, 6.483, 20.195], [7.814, 3.166, 13.932], [8.627, 0.194, 17.256], [6.986, 2.321, 15.344], [9.154, 10.063, 20.266], [3.434, 8.542, 14.106], [9.662, 5.616, 16.273], [2.532, 3.35, 18.538], [5.451, 6.764, 17.204], [4.483, 2.87, 10.799], [10.418, 1.857, 19.099], [3.327, 8.078, 16.533], [4.071, 8.418, 20.493], [1.416, 2.861, 14.566], [5.461, 8.825, 19.262], [8.056, 8.994, 16.652], [9.176, 1.91, 13.213], [0.505, 1.546, 15.873], [0.274, 7.142, 16.372], [9.946, 5.512, 14.353], [1.006, 5.948, 19.006], [9.084, 4.533, 20.068], [4.15, 10.482, 17.277]]}, "structure_after_r2SCAN": {"cell_angstrom": [10.5, 10.5, 30.0], "elements": "O O Si Si O O O O O Si O O O Si Si Si O O Si O Si O O Si O Si O Si O O O O O O O Si Si O Si O Si Si Si O O O Si Si O Si O O O O Si O O Si O O O O O O Si O O O O O Si O Hf O O O O Hf Hf Hf O O O O O Hf O Hf O Hf O O O O Hf Hf O O Hf O O O Hf Hf Hf O O O O Hf O O Hf O O Hf Hf O O O O O O O O Hf O Hf O O O O Hf O O O Hf Hf O Hf O O Hf O O Te O O O Te Te O La O O O Te Te O Te O O O O O O La", "tags": "01011100010100111110101100111011011000000010000101000001101110110101001122121222111121212111222212121112122211222112112212211112111212212221121211111111111111111111111", "positions_angstrom": [[4.548, 9.423, 6.308], [9.891, 3.625, 9.268], [1.286, 8.733, 8.917], [0.502, 2.558, 9.767], [4.994, 5.202, 11.327], [3.23, 0.712, 10.438], [8.358, 1.677, 8.479], [8.595, 7.397, 7.772], [8.01, 4.345, 7.584], [4.274, 6.267, 10.314], [7.079, 8.586, 5.819], [10.193, 1.54, 10.723], [4.397, 6.359, 8.695], [4.321, 5.8, 7.199], [6.03, 7.696, 12.041], [2.35, 10.259, 11.4], [8.945, 8.487, 10.215], [8.882, 4.832, 12.165], [9.972, 5.908, 12.783], [0.946, 1.65, 8.461], [9.379, 7.31, 9.179], [2.76, 8.645, 8.23], [5.872, 1.126, 9.674], [5.716, 3.765, 11.368], [8.089, 6.135, 5.592], [7.242, 4.876, 6.239], [7.132, 8.892, 12.083], [4.326, 1.656, 9.767], [3.346, 9.363, 12.248], [6.336, 0.711, 5.337], [4.938, 7.665, 10.833], [2.749, 5.87, 10.571], [6.229, 2.314, 7.376], [5.253, 7.684, 13.486], [2.651, 4.244, 12.844], [0.662, 1.818, 6.85], [0.393, 9.435, 6.243], [3.767, 2.085, 8.31], [6.037, 2.273, 5.778], [2.039, 2.406, 6.274], [8.977, 3.139, 8.047], [6.831, 1.205, 8.376], [10.216, 0.883, 12.179], [0.237, 0.528, 5.944], [6.647, 10.227, 7.756], [4.456, 2.57, 5.638], [3.451, 2.866, 6.893], [8.725, 8.658, 11.812], [1.895, 8.942, 5.801], [1.984, 4.755, 11.492], [9.952, 2.892, 6.765], [6.951, 3.549, 5.267], [3.434, 4.455, 7.175], [9.718, 8.455, 5.649], [8.378, 7.651, 6.184], [6.371, 3.098, 12.733], [1.605, 3.444, 10.538], [3.227, 8.516, 6.656], [9.446, 9.992, 12.316], [0.709, 5.71, 11.824], [1.317, 0.581, 12.416], [3.613, 6.975, 6.328], [7.047, 4.069, 10.442], [7.05, 6.453, 11.747], [6.135, 9.835, 6.258], [8.815, 5.951, 9.815], [0.512, 7.299, 9.094], [9.405, 7.428, 12.676], [0.296, 9.447, 7.856], [5.799, 5.492, 6.633], [7.914, 5.34, 10.958], [1.4, 9.42, 10.368], [2.51, 0.22, 22.841], [6.345, 8.975, 22.362], [10.19, 7.57, 20.283], [1.142, 0.224, 24.314], [4.028, 5.744, 17.446], [10.347, 1.97, 23.941], [2.51, 7.221, 22.84], [10.347, 8.969, 23.944], [9.135, 3.422, 17.103], [7.799, 3.579, 20.707], [2.835, 0.799, 17.87], [5.892, 4.618, 15.829], [6.39, 7.224, 24.32], [6.845, 5.328, 20.181], [9.202, 0.22, 24.37], [3.647, 4.988, 19.426], [3.622, 1.97, 22.558], [11.189, 5.901, 20.343], [2.419, 3.848, 20.617], [8.704, 8.269, 17.995], [1.143, 7.223, 24.315], [9.202, 3.721, 24.368], [5.094, 8.969, 23.945], [7.759, 7.221, 22.846], [5.285, 3.948, 20.097], [1.095, 5.476, 22.357], [7.081, 3.325, 16.949], [8.87, 1.971, 22.558], [3.814, 8.61, 18.55], [1.329, 9.046, 17.987], [4.039, 3.834, 16.402], [2.51, 3.721, 22.84], [8.419, 8.931, 19.903], [9.201, 7.22, 24.371], [6.39, 0.222, 24.319], [8.871, 5.472, 22.557], [4.174, 10.16, 14.697], [2.788, 1.864, 19.588], [8.873, 8.97, 22.558], [6.391, 3.722, 24.32], [5.094, 5.47, 23.946], [2.017, 4.26, 15.722], [7.073, 5.05, 18.213], [5.095, 1.969, 23.947], [0.898, 0.562, 17.347], [7.634, 7.159, 20.703], [1.096, 8.975, 22.358], [6.344, 5.475, 22.363], [2.345, 7.274, 20.742], [1.142, 3.722, 24.313], [3.95, 3.721, 24.368], [3.677, 2.541, 14.83], [4.694, 1.177, 19.707], [9.402, 2.918, 18.968], [8.583, 6.513, 15.914], [7.759, 0.22, 22.847], [7.51, 0.228, 20.694], [6.916, 9.188, 16.151], [5.324, 2.35, 17.024], [3.95, 0.22, 24.369], [2.529, 7.406, 17.355], [1.095, 1.975, 22.356], [3.623, 8.971, 22.554], [2.331, 0.155, 20.665], [10.346, 5.47, 23.942], [7.758, 3.721, 22.846], [6.344, 1.976, 22.362], [6.391, 1.928, 20.277], [7.498, 2.124, 18.597], [3.949, 7.22, 24.368], [1.167, 9.075, 20.145], [3.622, 5.471, 22.556], [5.112, 6.564, 19.821], [8.004, 3.113, 13.821], [9.362, 0.238, 17.001], [7.38, 2.08, 15.192], [10.038, 10.104, 19.855], [3.573, 8.551, 14.075], [10.262, 5.697, 16.154], [3.296, 3.418, 18.25], [6.196, 6.787, 16.767], [4.533, 2.879, 10.781], [11.17, 1.962, 18.794], [4.003, 7.92, 16.001], [4.933, 8.493, 20.068], [1.893, 2.892, 14.392], [6.388, 8.907, 18.95], [8.787, 9.089, 16.299], [9.391, 1.902, 13.187], [1.228, 1.426, 15.646], [0.985, 7.146, 16.012], [10.297, 5.31, 14.255], [1.815, 5.994, 18.647], [9.896, 4.68, 19.561], [4.872, 10.553, 16.933]]}, "run_times": ["melt and quench of 2 cells with the learned potential PET-MAD, 64 runs (167 atoms): 2,096 to 5,328 s each on 4 vCPUs (AMD EPYC, Intel Xeon).", "r²SCAN relaxation, 128 runs (167 atoms): 142 to 1,165 s each on 16 vCPUs (AMD EPYC, Intel Xeon).", "HSE06 single point, 4 runs (167 atoms): 651 to 1,505 s each on 16 vCPUs (AMD EPYC, Intel Xeon)."]}